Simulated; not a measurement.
{"formula": "RbBa4Sb3O", "space_group": "I4/mcm", "property": "refractive index and optical absorption", "method": {"name": "r²SCAN+rVV10 by independent particles, moved to HSE06's gap, without excitons, local fields, phonons or spin–orbit coupling", "program": "dft", "known_error": "In our tests on 54 crystals with direct gaps over 1.2 eV, it missed the refractive index measured below the gap by 3% on average, while Abbe numbers were about a quarter too high, and absorption near the edge was often only half the measured."}, "notes": ["Local fields, which are strong in a molecule or a molecular ion, would lower the index most along its bonds, and can halve the birefringence. If p, d or f levels of Sb form a band edge, spin–orbit coupling mixes them, which can brighten a weak or forbidden transition, though not one that parity forbids, and can shrink the spread between polarisations.", "The onsets share the error of HSE06's gap. In our tests on 150 semiconductors to which it gave 1 to 4 eV, HSE06 missed the measured gap by 0.3 eV on average, and was up to about 1 eV too narrow in ionic ones.", "Coordinates of k are in the reciprocal axes of the conventional cell.", "The remaining notes are on the crystal's structure and ground state.", "Without spin–orbit coupling, a narrow gap in r²SCAN+rVV10 of a compound of Sb, Te, Hg or Tl can be too wide as well as too narrow."], "caution": "Some of these results are doubtful; see the notes after them.", "structure": {"cell": {"a": 8.954, "c": 16.461}, "sites": [["Rb", "4c", 0, 0, 0], ["Ba", "16l", 0.1577, 0.6577, 0.1549], ["Sb", "4a", 0, 0, 0.25], ["Sb", "8h", 0.3863, 0.8863, 0], ["O", "4b", 0, 0.5, 0.25]], "relaxed_in": "r²SCAN+rVV10", "starting_structure": "a calculated one from the Materials Project"}, "values": {"refractive_index_at_long_wavelengths": 2.66, "electronic_permittivity": 7.1, "refractive_index_at_589_nm": 3.27, "refractive_index_at_589_nm_by_polarisation": {"across c": 3.31, "along c": 3.18}, "birefringence_at_long_wavelengths": 0.084, "birefringence_at_589_nm": 0.137, "abbe_number": null, "onset_of_direct_absorption_at_1_per_μm_eV": 2.02, "onset_above_band_gap_eV": 0.47, "onset_of_direct_absorption_at_10_per_μm_eV": 2.43, "direct_absorption_at_589_nm_per_μm": 2.2, "efficiency_of_an_ideal_solar_cell_0.5_μm_thick_by_direct_absorption_percent": 19.9}, "ground_state": {"method": "r²SCAN+rVV10", "program": "dft", "energy_above_hull_meV_per_atom": 0, "magnetic_order": "none"}, "notes_on_the_results": {"notes": ["Every transition is moved up by 0.38 eV, which makes the least direct gap 1.66 eV, as in HSE06. The band gap in HSE06 is 1.55 eV, and without phonons nothing is absorbed between the two.", "The transition across r²SCAN+rVV10's least direct gap, at a point near k = (0.31, 0.31, 0), is weak: its Kane energy 2|p|²/m is 0.04 eV, as a mean over polarisations (0.05 across c and 0.00 along c). The first transition at that point whose mean Kane energy is 1 eV or more lies 1.43 eV higher.", "Direct absorption that is under 1 per μm, but can still matter in a thick piece, begins at the least direct gap of 1.66 eV.", "Some polarisation reaches 1 per μm at 1.88 eV, and at 2.05 eV all of them do, a spread of 0.18 eV. By axis, it is first reached at 1.88 eV across c and 2.05 eV along c.", "Up to 9 eV, the mean ε₂, smoothed, has peaks of 12 at 3.3 eV and 11 at 3.9 eV.", "Light of 589 nm lies above the direct gap, so the index there is the real part of a complex one, which we haven't tested and which can change fast with the wavelength. The mean index rises by 0.3438 from 656 to 486 nm, for an Abbe number of 6.6, which doesn't count, since the crystal absorbs at or near those wavelengths.", "Sunlight (AM1.5G) offers 27.3 mA/cm² above the band gap of 1.55 eV, of which a film 500 nm thick on a mirror, with no reflection at its front, absorbs 17.5 by direct transitions. With only the radiative loss of a perfect absorber with that gap, a film's efficiency would be 19.9%."]}, "run_times": {"this_property": ["HSE06 single point with band energies (18 atoms, 3×3×3 k-mesh, bands at 5 k-points): 55 s on 32 vCPUs (AMD EPYC).", "r²SCAN+rVV10 single point with independent-particle optics, 2 runs (18 atoms, 32 k-points): 94 s (1 k-point for the optics, 71 empty bands) and 29 min (152 empty bands) on 4 vCPUs (AMD EPYC).", "Together these used 2.5 vCPU-hours."]}}